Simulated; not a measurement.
{"formula": "La3InTe6", "space_group": "Cmc2_1", "property": "Bader charges", "method": {"name": "r²SCAN+rVV10, with Bader's analysis of the density", "program": "our DFT code", "known_error": "In our tests on over 100 crystals, our DFT code's and VASP's mean charges of an element differed by 0.01 e in the median, and by about 0.3 e at most, in perchlorates, where our DFT code's match a calculation with all the electrons."}, "notes": ["Sites are numbered by element in the order of the structure's list, and are given only where an element's atoms differ by 0.05 e or more.", "A Bader charge is not an oxidation state: in a salt it's usually smaller, and in an alloy it also counts how the atoms share the space.", "Our own script averages the atoms' charges, and gives any maximum of the density on a bond between two like atoms of a non-metal or metalloid to those atoms.", "The values leave out spin–orbit coupling.", "The remaining notes are on the crystal's structure and ground state.", "Without spin–orbit coupling, a narrow gap in r²SCAN+rVV10 of a compound of Sb, Te, Hg or Tl can be too wide as well as too narrow.", "With spin–orbit coupling a gap in r²SCAN+rVV10 is usually too narrow, so it needn't be nearer the real one than the gap without."], "caution": "The crystal's structure or ground state is in some doubt; see the notes after the results.", "values": {"mean_charges_e": {"La": 1.74, "In": 0.82, "Te": -1.01}, "charges_of_unlike_sites_e": {"Te1": -0.9, "Te2": -1.02, "Te3": -1.12, "Te4": -0.94}, "mean_basin_volumes_Å3": {"La": 23.9, "In": 24.9, "Te": 44.9}}, "structure": {"cell": {"a": 12.537, "b": 15.445, "c": 7.562}, "sites": [["La", "4a", 0, 0.0958, 0], ["La", "8b", 0.1821, 0.4036, 0.1065], ["In", "4a", 0, 0.2958, 0.6412], ["Te", "4a", 0, 0.2768, 0.2763], ["Te", "4a", 0, 0.4641, 0.7958], ["Te", "8b", 0.1628, 0.0369, 0.3014], ["Te", "8b", 0.1744, 0.2316, 0.8321]], "relaxed_in": "r²SCAN+rVV10", "starting_structure": "a calculated one from the Alexandria database"}, "ground_state": {"method": "r²SCAN+rVV10", "program": "our DFT code", "energy_above_hull_meV_per_atom": 40, "magnetic_order": "none"}, "notes_on_the_results": {"notes": ["The remaining notes are on the crystal's structure and ground state.", "The ground state's band edges weren't searched for again with spin–orbit coupling, so its gap with that may be too wide."]}, "run_times": {"this_property": ["Our DFT code, r²SCAN+rVV10 single point with Bader charges (20 atoms, 54 k-points): 42 s on 16 vCPUs (AMD EPYC)."]}}